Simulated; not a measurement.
{"step": "Ir(CH2CHCHCH2)(Cp)* → Ir(CH2CHCCH2)(Cp)* + H*", "abbreviations": {"Cp": "cyclopentadienyl, C5H5"}, "face": "Ir(111)", "about": "Part of a network of reactions for the thermal atomic layer deposition of Ir on itself. The slab was cut from the crystal at rev-vdW-DF2's lattice (a = 3.859 Å), and is 11.1 Å thick, with its lowest 67% of atoms held. In rev-vdW-DF2's tests of this slab with Cl, CO and an adatom, a finer k-mesh than the energies' moved an energy of adsorption by up to 0.02 eV (1.0%), a wider cell (where the site was the same) by 0.05 eV (2.3%), and more held layers by 0.06 eV (2.9%), where the percentages are of those energies' mean size.", "method": "Plane-wave PAW DFT in our DFT code. rev-vdW-DF2 made the structures and vibrations, from starts that learned potentials proposed, and r²SCAN+rVV10, optB88-vdW and RPBE are single points on those structures. optB88-vdW is close kin to rev-vdW-DF2, so their agreement shows little, and RPBE has no dispersion, so it binds large fragments too weakly. A star marks what is adsorbed. Each fragment is alone in its cell on a clean face, where a film that grows is crowded and rough. Energies are electronic, with no zero-point energy unless they say so. The slab is Ir150, with its lowest 100 atoms held, in a cell of 1.61 nm² by 30 Å, with a dipole correction. Its k-mesh is 2×2 shifted for structures and 3×3 shifted for energies, which are extrapolated from a Gaussian smearing of 0.2 eV. Each energy had a search for lower electronic states. rev-vdW-DF2's also tested for a magnet, and the other methods have spin only where it found one. Wavenumbers are with the slab held still, so by the reduced mass the stretch of a bond to one of its atoms is too low, by up to about half where that atom is much the lighter. Reactants and products are each at their lowest found, and apart, from runs that aren't among those timed here. For a metal complex that any cycle doses, a whole silane, H2, O2, O3 and N2O, that is only among the forms in which it lands from the gas. Free molecules and solids were relaxed in rev-vdW-DF2 too, in cells and meshes of their own, and each method has one cutoff for them and the slab. Atoms count as bonded within 1.22 times the sum of their covalent radii plus 0.1 Å, and hollows of different stacking aren't told apart.", "search": "The learned potential PET-MAD began 18 scans and 40 guesses with the bonds half made, and refined the lowest, which it also tried at 24 other places. Another learned potential climbed from 32 copies of the lowest tops. DFT tried 2 of the lowest paths, and a lower one may exist. Moves between sites and conformers are taken to be faster than the step. One calculator jumped between all these structures, which is the likely cause of any warning on its trajectory's energy.", "known_errors": ["Against 15 barriers of small molecules on Ru, Rh, Ir and NiAl, derived from measurements (three are those of functionals that match molecular beams, one of them RPBE), the mean absolute error was 0.41 eV (46% of the mean size) in rev-vdW-DF2, 0.50 (55%) in r²SCAN+rVV10, 0.35 (39%) in optB88-vdW and 0.16 (18%) in RPBE. On average rev-vdW-DF2 put the 7 from the gas 0.56 eV (77%) too low, the 5 splittings on the surface 0.29 eV (31%) too low and the 3 recombinations 0.28 eV (22%) too high. In rev-vdW-DF2, 29 differences between them of over 0.2 eV (0.87 on average) were 58% off, and 86% had the right sign. So rev-vdW-DF2 missed our pass mark (0.2 eV and 25%, with differences under 50% off and 85% right in sign). RPBE met it. Trends between faces are barely tested. No measured case had a halogen, a precursor or a large ligand, or was on Mo or a silicide.", "In all 26 whole reactions that were checked against tabulated enthalpies (of metal halides, carbonyls and RuO₄), all four methods put the way from the gaseous precursor to the film too far uphill, by a mean 1.6 to 1.9 eV a molecule (47% to 57% of the mean size). Their spread doesn't show this error, and how it's shared among the steps is unknown.", "A random 162 steps were searched again on PET-MAD alone, about three times as hard and from another seed. In rev-vdW-DF2 its top was over 0.1 eV lower (about 14% of a typical barrier) in 24, and that much higher in 11. Only 10 of the lower ones were converged saddles that lead to the products, and those were at most 0.5 eV lower.", "As a test of the program alone, VASP made r²SCAN+rVV10 single points on the same structures for 1099 steps of smaller fragments without spin. Its barriers differed from our DFT code's by a mean 0.004 eV (0.6% of their mean size), and by at most 0.03."], "outcome": "The top is a saddle that was converged on DFT's forces, with a negative curvature along its mode. DFT relaxations from its two sides gave the structures before and after it. Those could stop at 0.05 eV/Å, so either may be a shelf and no true minimum.", "top_above_the_reactants_eV": {"rev-vdW-DF2": 0.28, "r²SCAN+rVV10": 0.29, "optB88-vdW": 0.33, "RPBE": 0.42, "range": "0.14 eV, 42% of their mean size (0.05 eV without RPBE)"}, "top_above_the_free_molecule_eV": {"rev-vdW-DF2": -0.74, "r²SCAN+rVV10": -1.04, "optB88-vdW": -0.74, "RPBE": 0.76, "range": "1.80 eV, 220% of their mean size (0.30 eV without RPBE)", "signs": "differ, but only by RPBE's"}, "reaction_energy_eV": {"rev-vdW-DF2": -3.19, "r²SCAN+rVV10": -3.46, "optB88-vdW": -3.02, "RPBE": -2.21, "range": "1.25 eV, 42% of their mean size (0.44 eV without RPBE)", "signs": "agree"}, "rates": {"about": "By transition-state theory, at kT/h over the highest in free energy of the top and the two sides, with no tunnelling, diffusion or count of equivalent paths. Where two fragments meet, a constant is per site, and is to be multiplied by both coverages. The adsorbate's atoms vibrate harmonically on a rigid slab, with imaginary modes and those under 50 cm⁻¹ raised to that, which understates the entropy of what is loosely bound.", "°C": [200, 300, 400], "forward": {"rev-vdW-DF2_zero_point_change_to_the_top_eV": -0.16, "rev-vdW-DF2_prefactor_over_the_top_at_300_°C_per_s": "1.9e+13", "log10_rate_constant_per_s": {"rev-vdW-DF2": [12.0, 12.3, 12.5], "r²SCAN+rVV10": [11.8, 12.1, 12.4], "optB88-vdW": [11.4, 11.8, 12.1], "RPBE": [10.4, 11.0, 11.4], "range": [1.6, 1.3, 1.1], "range_without_RPBE": [0.6, 0.5, 0.4]}}, "backward": {"rev-vdW-DF2_zero_point_change_to_the_top_eV": -0.06, "rev-vdW-DF2_prefactor_over_the_top_at_300_°C_per_s": "3.3e+13", "log10_rate_constant_per_s": {"rev-vdW-DF2": [-22.8, -16.4, -11.9], "r²SCAN+rVV10": [-25.9, -19.0, -14.1], "optB88-vdW": [-21.6, -15.4, -11.1], "RPBE": [-13.9, -9.1, -5.7], "range": [12.0, 9.9, 8.4], "range_without_RPBE": [4.3, 3.6, 3.0]}}, "from_the_gas": {"about": "Of an ideal gas that is trapped at every collision, and then either leaves or takes this step, on 15 sites a nm².", "collisions_per_site_and_s_at_10_Pa": [4600.0, 4200.0, 3800.0], "log10_chance_per_collision": {"rev-vdW-DF2": [0.0, 0.0, 0.0], "r²SCAN+rVV10": [0.0, 0.0, 0.0], "optB88-vdW": [0.0, 0.0, 0.0], "RPBE": [-11.4, -10.1, -9.1], "range": [11.4, 10.1, 9.1], "range_without_RPBE": [0.0, 0.0, 0.0]}}}, "in_rev-vdW-DF2": {"apart": {"Ir(CH2CHCHCH2)(Cp)*": "C to 1 Ir", "Ir(CH2CHCCH2)(Cp)*": "Ir to 3 Ir; C to 1 Ir (×4)", "H*": "H to 1 Ir"}, "along_the_path": {"before": {"eV_against_the_top_on_the_structures_mesh": -0.06, "parting_C7–H8_Å": 1.24, "bonded": "C to 1 Ir; H to 1 Ir"}, "top": {"eV_against_the_top_on_the_structures_mesh": 0.0, "parting_C7–H8_Å": 1.5, "bonded": "C to 1 Ir; H to 1 Ir"}, "after": {"eV_against_the_top_on_the_structures_mesh": -0.7, "parting_C7–H8_Å": 3.24, "bonded": "Ir to 1 Ir; C to 1 Ir; H to 2 Ir"}}, "at_the_top": {"bonds_to_the_slab_Å": {"C7–Ir(s)": [2.11], "H8–Ir(s)": [1.79]}, "own_bonds_Å": {"Ir1–C2": 2.15, "Ir1–C5": 2.13, "C2–C5": 1.44, "Ir1–C7": 2.18, "C5–C7": 1.45, "Ir1–C9": 2.13, "C7–C9": 1.45, "Ir1–C12": 2.21, "Ir1–C14": 2.23, "C12–C14": 1.45, "Ir1–C16": 2.27, "C14–C16": 1.43, "Ir1–C18": 2.26, "C16–C18": 1.44, "Ir1–C20": 2.23, "C12–C20": 1.43, "C18–C20": 1.44}, "bader_charge_e": 0.19, "bader_charges_e": {"Ir1": 0.55, "C2": -0.09, "C5": -0.09, "C7": -0.22, "C9": -0.11, "C12": -0.1, "C14": -0.1, "C16": -0.08, "C18": -0.11, "C20": -0.09}, "work_function_eV": {"clean": 5.75, "with_it": 4.68}, "d_band_centre_of_the_bonded_atoms_when_clean_eV": -2.13, "largest_move_of_a_slab_atom_Å": 0.14, "wavenumbers_cm-1": "671i 20 27 38 43 62 112 134 219 240 292 331 353 357 409 438 496 503 568 573 601 658 786 797 804 810 817 822 827 874 884 891 918 940 962 978 990 995 1017 1037 1042 1097 1099 1156 1237 1238 1331 1333 1344 1391 1403 1410 1452 2934 2994 3020 3029 3093 3101 3110 3141 3149 3159", "structure_Å": "Ir1 0.00 0.00 3.78; C2 -2.01 0.32 4.45; H3 -2.46 -0.59 4.85; H4 -2.18 1.21 5.07; C5 -1.92 0.53 3.04; H6 -2.10 1.51 2.56; C7 -1.44 -0.58 2.25; H8 -0.23 -0.16 1.48; C9 -1.03 -1.72 3.06; H10 -1.76 -2.16 3.75; H11 -0.40 -2.47 2.56; C12 1.20 0.28 5.61; H13 0.78 0.11 6.60; C14 1.19 1.53 4.87; H15 0.78 2.47 5.22; C16 1.85 1.31 3.63; H17 2.01 2.05 2.85; C18 2.25 -0.07 3.57; H19 2.78 -0.55 2.75; C20 1.85 -0.70 4.80; H21 2.00 -1.75 5.06; Ir(s) -1.36 -0.51 0.14"}}, "notes": ["Ir(CH2CHCHCH2)(Cp)* is taken as it lands from the gas, with no full bond from its Ir to the slab. A form with one may be much lower, and may be the one in which it lands on another face.", "Whatever has over nine atoms other than H is in a wider cell than the rest. Each energy is taken against its own cell's clean slab.", "In RPBE the reactant lies above the free molecule at this structure, so that method's rates here mean little."], "run_times": ["a search for a fragment's poses with the learned potential PET-MAD (171 atoms): 1,483 s on 16 vCPUs (Intel Xeon).", "a search for a step's saddles with the learned potential PET-MAD (171 atoms): 4,380 s on 16 vCPUs (AMD EPYC).", "rev-vdW-DF2 search for a saddle and its ends in our DFT code, with the learned potential PET-MAD choosing the steps (171 atoms): 3,314 s on 16 vCPUs (AMD EPYC).", "rev-vdW-DF2 relaxation of a slab in our DFT code (150 atoms): 177 s on 16 vCPUs (AMD EPYC).", "a run of our DFT code that needed more memory, 2 runs (150 to 171 atoms): 260 to 551 s each on 16 vCPUs (AMD EPYC).", "rev-vdW-DF2 single point on a slab in our DFT code, with a search for lower electronic states, 2 runs (150 to 171 atoms): 962 to 2,808 s each on 32 vCPUs (AMD EPYC, Intel Xeon).", "r²SCAN+rVV10 single point on a slab in our DFT code, with a search for lower electronic states, 2 runs (150 to 171 atoms): 475 to 718 s each on 16 vCPUs (AMD EPYC).", "optB88-vdW single point on a slab in our DFT code, with a search for lower electronic states, 2 runs (150 to 171 atoms): 189 to 350 s each on 16 vCPUs (AMD EPYC, Intel Xeon).", "RPBE single point on a slab in our DFT code, with a search for lower electronic states, 2 runs (150 to 171 atoms): 123 to 271 s each on 16 vCPUs (AMD EPYC).", "rev-vdW-DF2 single point on a slab in our DFT code, with a search for lower electronic states (150 atoms): 111 s on 16 vCPUs (AMD EPYC).", "searches for saddles and their ends with a learned potential, and not DFT (171 atoms): 11 s on one shared H100.", "rev-vdW-DF2 force constants of an adsorbate by finite differences in our DFT code, 4 runs (171 atoms): 1,692 to 4,324 s each on 16 vCPUs (AMD EPYC, Intel Xeon)."]}